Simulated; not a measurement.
{"formula": "Sr2SiS4", "space_group": "Pnma", "property": "band gap", "method": {"name": "HSE06, without phonons or spin–orbit coupling, but for the values that name the coupling", "program": "dft", "known_error": "In our tests on crystals other than halides to which it gave 4 to 6 eV, HSE06 missed 14 measured band gaps by 0.4 eV on average, nearly always too narrow, and 28 edges of absorption by as much, either way."}, "caution": "The crystal's structure or ground state is in some doubt; see the notes after the results.", "structure": {"cell": {"a": 8.485, "b": 6.669, "c": 12.085}, "sites": [["Sr", "4c", 0.0214, 0.25, 0.1713], ["Sr", "4c", 0.3764, 0.25, 0.9327], ["Si", "4c", 0.2765, 0.25, 0.5728], ["S", "4c", 0.0229, 0.25, 0.9139], ["S", "4c", 0.1933, 0.25, 0.4069], ["S", "8d", 0.1748, 0.506, 0.6456]], "relaxed_in": "r²SCAN", "starting_structure": "a calculated one from the Open Quantum Materials Database"}, "values": {"band_gap_eV": 4.01, "gap_type": "direct", "valence_top_at": "Γ", "conduction_bottom_at": "Γ", "least_direct_gap_eV": 4.01, "band_gap_with_spin_orbit_eV": 4.01}, "measured": ["Measured on Sr2SiS4 (monoclinic P21/m): band gap 4.35 eV (powder, diffuse reflectance).", "Measured on Sr2SiS4 (P21/m): optical gap 4.35 eV (roughly, the onset of absorption, at an unstated temperature, by diffuse reflectance, on a powder)."], "ground_state": {"method": "r²SCAN", "program": "dft", "energy_above_hull_meV_per_atom": 46, "band_gap_eV": 3.47, "magnetic_order": "none"}, "notes_on_the_results": {"notes": ["Spin–orbit coupling doesn't change the gap in r²SCAN on this structure, and so is taken not to change HSE06's.", "The remaining notes are on the crystal's structure and ground state.", "The crystal lies 46 meV per atom above another structure of this formula, one from the Materials Project in space group P2_1/m."]}, "run_times": {"this_property": ["HSE06 single point with band energies (28 atoms, 12 k-points, bands at 8 k-points): 33 s on 32 vCPUs (Intel Xeon).", "r²SCAN+SOC single point with band energies (28 atoms, 18 k-points, with a search for the band edges over many further k-points): 46 s on 16 vCPUs (Intel Xeon).", "Together these used 30 vCPU-minutes.", "Of these, the runs added for a study of the band edges with spin–orbit coupling (methods run: r²SCAN+SOC) used 12 vCPU-minutes.", "A calculation may also rest on runs that weren't added for it."]}}